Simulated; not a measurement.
{"formula": "Ca3PdP2", "space_group": "Pnma", "property": "effective masses", "method": {"name": "r²SCAN without spin–orbit coupling or phonons, as the bare bands' conductivity masses, averaged over each edge's carriers at 300 K", "program": "The DFT code and BoltzTraP2 26.3.1"}, "notes": ["A carrier's mass is the harmonic mean over directions.", "The distance to the next band is the least at one k-point, among the states within 0.1 eV of the edge.", "Coordinates of k are in the reciprocal axes of the conventional cell."], "caution": "Some of these results are doubtful; see the notes after them.", "structure": {"cell": {"a": 11.334, "b": 4.234, "c": 11.33}, "sites": [["Ca", "4c", 0.0546, 0.25, 0.1228], ["Ca", "4c", 0.2107, 0.25, 0.8093], ["Ca", "4c", 0.3787, 0.25, 0.0542], ["Pd", "4c", 0.1285, 0.25, 0.3667], ["P", "4c", 0.3106, 0.25, 0.4918], ["P", "4c", 0.4836, 0.25, 0.8121]], "relaxed_in": "r²SCAN", "starting_structure": "a calculated one from the Alexandria database"}, "values": {"electron_mass_mₑ": 1.0, "electron_masses_by_direction_mₑ": {"along b": 0.93, "along c": 0.93, "along a": 1.4}, "electron_density_of_states_mass_mₑ": 2.0, "effective_density_of_conduction_states_at_300_K_per_cm3": 7.3e+19, "conduction_bottom_at": "near k = (0.37, 0, 0)", "distance_to_the_next_conduction_band_eV": 0.0, "hole_mass_mₑ": 0.55, "hole_masses_by_direction_mₑ": {"along b": 0.2, "along a": 2.8, "along c": 11}, "hole_density_of_states_mass_mₑ": 2.1, "effective_density_of_valence_states_at_300_K_per_cm3": 7.7e+19, "valence_top_at": "near k = (0, 0, 0.33)", "distance_to_the_next_valence_band_eV": 0.0}, "ground_state": {"method": "r²SCAN", "program": "dft", "energy_above_hull_meV_per_atom": 11, "magnetic_order": "none"}, "notes_on_the_results": {"notes": ["HSE06 puts the valence top at Γ, so the holes' masses may differ from these.", "The gap of these bands, 0.38 eV, is well under HSE06's with spin–orbit coupling, 0.70, so a light band's mass is probably too light.", "The remaining notes are on the crystal's structure and ground state.", "In r²SCAN, a gap as narrow as this crystal's is often half the real one, or less."], "on_the_method": {"known_error": "These bands' gap is far from HSE06's, which our tests don't cover, and a light band's mass can then be off by a factor of two or more."}}, "run_times": {"this_property": ["r²SCAN single point with band energies, 6 runs (24 atoms, 40 k-points): from 11 s (bands at 24 k-points) to 64 s (bands at 320 k-points) on 16 vCPUs (AMD EPYC), summing to 4.0 min.", "r²SCAN single point with band energies (24 atoms, 40 k-points, bands at 2 k-points): 25 s on 4 vCPUs (AMD EPYC).", "BoltzTraP2, band interpolation and Boltzmann transport (24 atoms, 8 bands, 630 irreducible k-points): 8 s on 4 vCPUs (AMD EPYC).", "Together these used 67 vCPU-minutes."]}}